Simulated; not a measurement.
{"formula": "CsPbCl3", "space_group": "Pm-3m", "property": "the elastic constants, and the bulk, shear and Young's moduli", "method": {"name": "small strains, starting from the crystal as relaxed in r²SCAN+rVV10", "program": "our DFT code", "run_in": "r²SCAN+rVV10", "as_run": ["Our DFT code strained the relaxed crystal, in r²SCAN+rVV10."], "in_general": "The cell is strained slightly along each independent direction, its atoms are relaxed, and the elastic constants are read from the stresses, in the ground state's own method and magnetic order. The moduli are Hill's means for a dense polycrystal at 0 K. They say how a perfect crystal gives at first, and nothing of when it yields or breaks. Our DFT code, VASP or ABINIT gives the forces and stresses, and our own scripts fit the constants to them. Outside our DFT code they also relax the atoms, and they correct VASP's stress for its cutoff."}, "notes": ["Our DFT code strained the relaxed crystal, in r²SCAN+rVV10."], "caution": "Some of these results are doubtful; see the notes after them.", "values": {"bulk_modulus_in_GPa": 27, "shear_modulus_in_GPa": 11, "Young's_modulus_in_GPa": 29}, "structure": {"cell": {"a": 5.627}, "sites": [["Cs", "1a", 0, 0, 0], ["Pb", "1b", 0.5, 0.5, 0.5], ["Cl", "3c", 0, 0.5, 0.5]], "relaxed_in": "r²SCAN+rVV10", "starting_structure": "a calculated one from the Materials Project"}, "notes_on_the_results": {"notes": ["Elastic constants in GPa (atoms relaxed under strains of about 1%): C₁₁ = 63.1, C₁₂ = 8.4, C₄₄ = 5.4.", "A polycrystal, by Hill's mean: bulk modulus 26.6 GPa, shear modulus 11.0 GPa, Young's modulus 29.1 GPa, Poisson's ratio 0.32. The crystal is so anisotropic that the mean is only a rough guide, since Reuss's and Voigt's bounds put the shear modulus between 7.9 and 14.2 GPa."]}, "run_times": {"this_calculation": ["Our DFT code, r²SCAN+rVV10 relaxation in a fixed cell for the elastic constants, 2 runs (5 atoms, 5×5×5 k-mesh, 1 step): 11 s each on 4 vCPUs (AMD EPYC)."]}}